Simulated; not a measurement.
{"formula": "Ba3MnN3", "space_group": "P6_3/m", "property": "magnetic moments under pressure", "method": {"name": "r²SCAN, from cells of slightly less and more volume with the shape and atoms relaxed, at 0 K", "program": "dft", "known_error": "In our tests of r²SCAN on three strongly magnetic metals, the net moment's fall with pressure was within 12% of the measured one in two of them, but three times too small in YFe₂, and in 29 crystals whose d ln m/d ln V was 1 or more, another meta-GGA found no magnetic order in half, and typically differed by a factor of two in the rest."}, "notes": ["The remaining notes are on the crystal's structure and ground state.", "r²SCAN can give a metal moments that are too large, or that the real one lacks, and can choose the wrong order."], "caution": "The crystal's structure or ground state is in some doubt; see the notes after the results.", "structure": {"cell": {"a": 8.192, "c": 5.48}, "sites": [["Ba", "6h", 0.3626, 0.0834, 0.25], ["Mn", "2c", "1/3", "2/3", 0.25], ["N", "6h", 0.1331, 0.6829, 0.25]], "relaxed_in": "r²SCAN", "starting_structure": "a calculated one from the Materials Project"}, "values": {"hydrostatic_bulk_modulus_GPa": 36.4}, "ground_state": {"method": "r²SCAN", "program": "dft", "energy_above_hull_meV_per_atom": 0, "magnetic_order": "antiferromagnetic"}, "notes_on_the_results": {"notes": ["With 2% less and more volume (steps of 0.02 in ln V), and the shape and atoms relaxed, in the same magnetic order, the pressure changes by +0.81 and −0.65 GPa, which is a bulk modulus of 36.4 GPa. Each 1% of volume changes a by 0.49% and c by 0.01%.", "The integral of the spin density's size, which is 0.27 μB per atom, changes by −0.06% when squeezed and by −0.04% when stretched, so d ln m/d ln V is 0.00.", "The remaining notes are on the crystal's structure and ground state.", "Without a U, r²SCAN may turn an insulating nitride with moments into a metal: in our tests HSE06 opened a gap of over 0.3 eV in 12 of 40 such metals."]}, "run_times": {"this_property": ["r²SCAN relaxation in a fixed cell, 7 runs (14 atoms, 324 k-points, spin-polarised): from 28 s (1 step) to 44 s (3 steps) on 16 vCPUs (AMD EPYC), summing to 4.3 min."]}}